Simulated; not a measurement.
{"series": "Core levels after adsorption of Zr(NMe2)4 on Ru(0001)", "what_changes": "how the surface is ended", "about": "These values are gathered from the members' own records, and the series may have further members that aren't given here. A pair of members is compared in the methods that have both. The methods disagree on it if two put it in opposite orders, each by more than any stated margin, and it's otherwise too close to tell if one is within that margin. Signs are counted likewise. A percentage is null where the mean size is within the margin. Agreement between methods doesn't show that they're right.", "quantities": [{"quantity": "Zr 3d5/2 binding energy from the Fermi level, in eV", "methods_and_checks": ["Plane-wave PAW DFT in VASP 6.6.1, as the difference of total energies with and without a core hole, corrected on a surface for the hole's periodic images. Each functional takes the same structure, which r²SCAN+rVV10 in our DFT code relaxed, mostly from a learned potential's proposal. Each element's binding energies are tied to one measured line, so the functionals' agreement on their size shows little, and it's their changes between members that test them. The runs have a frozen core, and on our test molecules r²SCAN's 2p shifts of Al, Si, P and S were on average 6 to 7% larger than all-electron PySCF's, by up to 0.6 eV, and some metals' were off by as large a share or more. A small shift whose initial- and final-state parts nearly cancel can be off by a larger one. A member with unlike atoms of an element gives the sort that its note names. Unless the quantity names an element, that atom can be of another element from one member to the next, as the one that binds comes first. Outside metals each face has its own zero, its vacuum level, so a change of binding energy between faces includes that of their potentials, and spectra wouldn't show it as it stands. Members can differ in their site and coverage, and their own records have the known errors."], "members": [{"member": "bare Ru(0001)", "note": "3d5/2 of Zr in Zr(NMe2)4, bonded to 4 N, and to Ru of the surface; its sort is unchecked against measurements", "r²SCAN": 179.91, "RPBE": 179.78, "PBEsol": 179.68}, {"member": "Ru(0001), with a full layer of H in fcc hollows", "note": "3d5/2 of Zr in Zr(NMe2)4 (which has no bond to the surface), bonded to 4 N; its own record has a doubt; its sort is unchecked against measurements", "r²SCAN": 180.08, "RPBE": 180.0, "PBEsol": 179.86}, {"member": "Ru(0001), with a quarter layer of O in hcp hollows (2×2)", "note": "3d5/2 of Zr in Zr(NMe2)4, bonded to 4 N, and to O and Ru of the surface; its sort is unchecked against measurements", "r²SCAN": 180.22, "RPBE": 180.09, "PBEsol": 179.95}], "agreement": {"margin": 0.1, "all methods": {"on_each_member's_sign": {"agree": 3, "disagree": 0}, "on_each_pair's_order": {"agree": 2, "disagree": 0, "too_close_to_tell": 1}}, "RPBE against r²SCAN": {"on_each_member's_sign": {"agree": 3, "disagree": 0}, "on_each_pair's_order": {"agree": 2, "disagree": 0, "too_close_to_tell": 1}, "mean_difference": -0.113, "mean_absolute_difference_as_percent_of_the_mean_size": 0.1, "mean_absolute_difference_in_changes_between_members_as_percent_of_their_mean_size": 16.1}, "PBEsol against r²SCAN": {"on_each_member's_sign": {"agree": 3, "disagree": 0}, "on_each_pair's_order": {"agree": 2, "disagree": 0, "too_close_to_tell": 1}, "mean_difference": -0.24, "mean_absolute_difference_as_percent_of_the_mean_size": 0.1, "mean_absolute_difference_in_changes_between_members_as_percent_of_their_mean_size": 16.1}}}, {"quantity": "shift from free Zr(NMe2)4's Zr bonded to 4 N, in eV", "methods_and_checks": ["Plane-wave PAW DFT in VASP 6.6.1, as the difference of total energies with and without a core hole, corrected on a surface for the hole's periodic images. Each functional takes the same structure, which r²SCAN+rVV10 in our DFT code relaxed, mostly from a learned potential's proposal. Each element's binding energies are tied to one measured line, so the functionals' agreement on their size shows little, and it's their changes between members that test them. The runs have a frozen core, and on our test molecules r²SCAN's 2p shifts of Al, Si, P and S were on average 6 to 7% larger than all-electron PySCF's, by up to 0.6 eV, and some metals' were off by as large a share or more. A small shift whose initial- and final-state parts nearly cancel can be off by a larger one. A member with unlike atoms of an element gives the sort that its note names. Unless the quantity names an element, that atom can be of another element from one member to the next, as the one that binds comes first. Outside metals each face has its own zero, its vacuum level, so a change of binding energy between faces includes that of their potentials, and spectra wouldn't show it as it stands. Members can differ in their site and coverage, and their own records have the known errors."], "members": [{"member": "bare Ru(0001)", "note": "3d5/2 of Zr in Zr(NMe2)4, bonded to 4 N, and to Ru of the surface; counted from free Zr(NMe2)4's Zr bonded to 4 N; its sort is unchecked against measurements", "r²SCAN": -0.26, "RPBE": -0.38, "PBEsol": -0.08}, {"member": "Ru(0001), with a full layer of H in fcc hollows", "note": "3d5/2 of Zr in Zr(NMe2)4 (which has no bond to the surface), bonded to 4 N; counted from free Zr(NMe2)4's Zr bonded to 4 N; its own record has a doubt; its sort is unchecked against measurements", "r²SCAN": -0.13, "RPBE": -0.19, "PBEsol": -0.04}, {"member": "Ru(0001), with a quarter layer of O in hcp hollows (2×2)", "note": "3d5/2 of Zr in Zr(NMe2)4, bonded to 4 N, and to O and Ru of the surface; counted from free Zr(NMe2)4's Zr bonded to 4 N; its sort is unchecked against measurements", "r²SCAN": 0.21, "RPBE": 0.08, "PBEsol": 0.32}], "agreement": {"margin": 0.1, "all methods": {"on_each_member's_sign": {"agree": 0, "disagree": 0, "too_close_to_tell": 3}, "on_each_pair's_order": {"agree": 2, "disagree": 0, "too_close_to_tell": 1}}, "RPBE against r²SCAN": {"on_each_member's_sign": {"agree": 2, "disagree": 0, "too_close_to_tell": 1}, "on_each_pair's_order": {"agree": 3, "disagree": 0}, "mean_difference": -0.103, "mean_absolute_difference_as_percent_of_the_mean_size": 51.7, "mean_absolute_difference_in_changes_between_members_as_percent_of_their_mean_size": 14.9}, "PBEsol against r²SCAN": {"on_each_member's_sign": {"agree": 1, "disagree": 0, "too_close_to_tell": 2}, "on_each_pair's_order": {"agree": 2, "disagree": 0, "too_close_to_tell": 1}, "mean_difference": 0.127, "mean_absolute_difference_as_percent_of_the_mean_size": 63.3, "mean_absolute_difference_in_changes_between_members_as_percent_of_their_mean_size": 19.1}}}, {"quantity": "N 1s binding energy from the Fermi level, in eV", "methods_and_checks": ["Plane-wave PAW DFT in VASP 6.6.1, as the difference of total energies with and without a core hole, corrected on a surface for the hole's periodic images. Each functional takes the same structure, which r²SCAN+rVV10 in our DFT code relaxed, mostly from a learned potential's proposal. Each element's binding energies are tied to one measured line, so the functionals' agreement on their size shows little, and it's their changes between members that test them. The runs have a frozen core, and on our test molecules r²SCAN's 2p shifts of Al, Si, P and S were on average 6 to 7% larger than all-electron PySCF's, by up to 0.6 eV, and some metals' were off by as large a share or more. A small shift whose initial- and final-state parts nearly cancel can be off by a larger one. A member with unlike atoms of an element gives the sort that its note names. Unless the quantity names an element, that atom can be of another element from one member to the next, as the one that binds comes first. Outside metals each face has its own zero, its vacuum level, so a change of binding energy between faces includes that of their potentials, and spectra wouldn't show it as it stands. Members can differ in their site and coverage, and their own records have the known errors."], "members": [{"member": "bare Ru(0001)", "note": "1s of N in Zr(NMe2)4, bonded to 2 C and Zr, and to Ru of the surface; its sort is unchecked against measurements", "r²SCAN": 398.61, "RPBE": 398.62, "PBEsol": 398.75}, {"member": "Ru(0001), with a full layer of H in fcc hollows", "note": "1s of N in Zr(NMe2)4 (which has no bond to the surface), bonded to 2 C and Zr; the mean of 1 at 397.32 and 3 at 397.21 in r²SCAN; its own record has a doubt; its sort is unchecked against measurements. With a hole in every cell the work function is under 2 eV, so the species probably draws too many electrons.", "r²SCAN": 397.24, "RPBE": 397.32, "PBEsol": 397.49}, {"member": "Ru(0001), with a quarter layer of O in hcp hollows (2×2)", "note": "1s of N in Zr(NMe2)4, bonded to 2 C and Zr, and to Ru of the surface; its sort is unchecked against measurements", "r²SCAN": 397.5, "RPBE": 397.59, "PBEsol": 397.75}], "agreement": {"margin": 0.1, "all methods": {"on_each_member's_sign": {"agree": 3, "disagree": 0}, "on_each_pair's_order": {"agree": 3, "disagree": 0}}, "RPBE against r²SCAN": {"on_each_member's_sign": {"agree": 3, "disagree": 0}, "on_each_pair's_order": {"agree": 3, "disagree": 0}, "mean_difference": 0.06, "mean_absolute_difference_as_percent_of_the_mean_size": 0.0, "mean_absolute_difference_in_changes_between_members_as_percent_of_their_mean_size": 5.8}, "PBEsol against r²SCAN": {"on_each_member's_sign": {"agree": 3, "disagree": 0}, "on_each_pair's_order": {"agree": 3, "disagree": 0}, "mean_difference": 0.213, "mean_absolute_difference_as_percent_of_the_mean_size": 0.1, "mean_absolute_difference_in_changes_between_members_as_percent_of_their_mean_size": 8.0}}}, {"quantity": "shift from free Zr(NMe2)4's N bonded to 2 C and Zr, in eV", "methods_and_checks": ["Plane-wave PAW DFT in VASP 6.6.1, as the difference of total energies with and without a core hole, corrected on a surface for the hole's periodic images. Each functional takes the same structure, which r²SCAN+rVV10 in our DFT code relaxed, mostly from a learned potential's proposal. Each element's binding energies are tied to one measured line, so the functionals' agreement on their size shows little, and it's their changes between members that test them. The runs have a frozen core, and on our test molecules r²SCAN's 2p shifts of Al, Si, P and S were on average 6 to 7% larger than all-electron PySCF's, by up to 0.6 eV, and some metals' were off by as large a share or more. A small shift whose initial- and final-state parts nearly cancel can be off by a larger one. A member with unlike atoms of an element gives the sort that its note names. Unless the quantity names an element, that atom can be of another element from one member to the next, as the one that binds comes first. Outside metals each face has its own zero, its vacuum level, so a change of binding energy between faces includes that of their potentials, and spectra wouldn't show it as it stands. Members can differ in their site and coverage, and their own records have the known errors."], "members": [{"member": "bare Ru(0001)", "note": "1s of N in Zr(NMe2)4, bonded to 2 C and Zr, and to Ru of the surface; counted from free Zr(NMe2)4's N bonded to 2 C and Zr; its sort is unchecked against measurements", "r²SCAN": 0.81, "RPBE": 0.69, "PBEsol": 0.91}, {"member": "Ru(0001), with a full layer of H in fcc hollows", "note": "1s of N in Zr(NMe2)4 (which has no bond to the surface), bonded to 2 C and Zr; the mean of 1 at -0.52 and 3 at -0.63 in r²SCAN; counted from free Zr(NMe2)4's N bonded to 2 C and Zr; its own record has a doubt; its sort is unchecked against measurements. With a hole in every cell the work function is under 2 eV, so the species probably draws too many electrons.", "r²SCAN": -0.6, "RPBE": -0.63, "PBEsol": -0.5}, {"member": "Ru(0001), with a quarter layer of O in hcp hollows (2×2)", "note": "1s of N in Zr(NMe2)4, bonded to 2 C and Zr, and to Ru of the surface; counted from free Zr(NMe2)4's N bonded to 2 C and Zr; its sort is unchecked against measurements", "r²SCAN": -0.13, "RPBE": -0.18, "PBEsol": 0.04}], "agreement": {"margin": 0.1, "all methods": {"on_each_member's_sign": {"agree": 2, "disagree": 0, "too_close_to_tell": 1}, "on_each_pair's_order": {"agree": 3, "disagree": 0}}, "RPBE against r²SCAN": {"on_each_member's_sign": {"agree": 3, "disagree": 0}, "on_each_pair's_order": {"agree": 3, "disagree": 0}, "mean_difference": -0.0667, "mean_absolute_difference_as_percent_of_the_mean_size": 13.0, "mean_absolute_difference_in_changes_between_members_as_percent_of_their_mean_size": 6.4}, "PBEsol against r²SCAN": {"on_each_member's_sign": {"agree": 2, "disagree": 0, "too_close_to_tell": 1}, "on_each_pair's_order": {"agree": 3, "disagree": 0}, "mean_difference": 0.123, "mean_absolute_difference_as_percent_of_the_mean_size": 24.0, "mean_absolute_difference_in_changes_between_members_as_percent_of_their_mean_size": 5.0}}}, {"quantity": "C 1s binding energy from the Fermi level, in eV", "methods_and_checks": ["Plane-wave PAW DFT in VASP 6.6.1, as the difference of total energies with and without a core hole, corrected on a surface for the hole's periodic images. Each functional takes the same structure, which r²SCAN+rVV10 in our DFT code relaxed, mostly from a learned potential's proposal. Each element's binding energies are tied to one measured line, so the functionals' agreement on their size shows little, and it's their changes between members that test them. The runs have a frozen core, and on our test molecules r²SCAN's 2p shifts of Al, Si, P and S were on average 6 to 7% larger than all-electron PySCF's, by up to 0.6 eV, and some metals' were off by as large a share or more. A small shift whose initial- and final-state parts nearly cancel can be off by a larger one. A member with unlike atoms of an element gives the sort that its note names. Unless the quantity names an element, that atom can be of another element from one member to the next, as the one that binds comes first. Outside metals each face has its own zero, its vacuum level, so a change of binding energy between faces includes that of their potentials, and spectra wouldn't show it as it stands. Members can differ in their site and coverage, and their own records have the known errors."], "members": [{"member": "bare Ru(0001)", "note": "1s of C in Zr(NMe2)4, bonded to 3 H and N; its sort is unchecked against measurements", "r²SCAN": 285.48, "RPBE": 285.41, "PBEsol": 285.35}, {"member": "Ru(0001), with a full layer of H in fcc hollows", "note": "1s of C in Zr(NMe2)4 (which has no bond to the surface), bonded to 3 H and N; its own record has a doubt; its sort is unchecked against measurements", "r²SCAN": 285.05, "RPBE": 285.09, "PBEsol": 285.08}, {"member": "Ru(0001), with a quarter layer of O in hcp hollows (2×2)", "note": "1s of C in Zr(NMe2)4, bonded to 3 H and N; its sort is unchecked against measurements", "r²SCAN": 284.62, "RPBE": 284.65, "PBEsol": 284.6}], "agreement": {"margin": 0.1, "all methods": {"on_each_member's_sign": {"agree": 3, "disagree": 0}, "on_each_pair's_order": {"agree": 3, "disagree": 0}}, "RPBE against r²SCAN": {"on_each_member's_sign": {"agree": 3, "disagree": 0}, "on_each_pair's_order": {"agree": 3, "disagree": 0}, "mean_difference": 0.0, "mean_absolute_difference_as_percent_of_the_mean_size": 0.0, "mean_absolute_difference_in_changes_between_members_as_percent_of_their_mean_size": 12.8}, "PBEsol against r²SCAN": {"on_each_member's_sign": {"agree": 3, "disagree": 0}, "on_each_pair's_order": {"agree": 3, "disagree": 0}, "mean_difference": -0.04, "mean_absolute_difference_as_percent_of_the_mean_size": 0.0, "mean_absolute_difference_in_changes_between_members_as_percent_of_their_mean_size": 18.6}}}, {"quantity": "shift from free Zr(NMe2)4's C bonded to 3 H and N, in eV", "methods_and_checks": ["Plane-wave PAW DFT in VASP 6.6.1, as the difference of total energies with and without a core hole, corrected on a surface for the hole's periodic images. Each functional takes the same structure, which r²SCAN+rVV10 in our DFT code relaxed, mostly from a learned potential's proposal. Each element's binding energies are tied to one measured line, so the functionals' agreement on their size shows little, and it's their changes between members that test them. The runs have a frozen core, and on our test molecules r²SCAN's 2p shifts of Al, Si, P and S were on average 6 to 7% larger than all-electron PySCF's, by up to 0.6 eV, and some metals' were off by as large a share or more. A small shift whose initial- and final-state parts nearly cancel can be off by a larger one. A member with unlike atoms of an element gives the sort that its note names. Unless the quantity names an element, that atom can be of another element from one member to the next, as the one that binds comes first. Outside metals each face has its own zero, its vacuum level, so a change of binding energy between faces includes that of their potentials, and spectra wouldn't show it as it stands. Members can differ in their site and coverage, and their own records have the known errors."], "members": [{"member": "bare Ru(0001)", "note": "1s of C in Zr(NMe2)4, bonded to 3 H and N; counted from free Zr(NMe2)4's C bonded to 3 H and N (the mean of 8 such atoms, at 290.89 eV in r²SCAN, which lie from 290.81 to 290.98); its sort is unchecked against measurements", "r²SCAN": -0.36, "RPBE": -0.54, "PBEsol": -0.35}, {"member": "Ru(0001), with a full layer of H in fcc hollows", "note": "1s of C in Zr(NMe2)4 (which has no bond to the surface), bonded to 3 H and N; counted from free Zr(NMe2)4's C bonded to 3 H and N (the mean of 8 such atoms, at 290.89 eV in r²SCAN, which lie from 290.81 to 290.98); its own record has a doubt; its sort is unchecked against measurements", "r²SCAN": -0.84, "RPBE": -0.89, "PBEsol": -0.76}, {"member": "Ru(0001), with a quarter layer of O in hcp hollows (2×2)", "note": "1s of C in Zr(NMe2)4, bonded to 3 H and N; counted from free Zr(NMe2)4's C bonded to 3 H and N (the mean of 8 such atoms, at 290.89 eV in r²SCAN, which lie from 290.81 to 290.98); its sort is unchecked against measurements", "r²SCAN": -1.06, "RPBE": -1.15, "PBEsol": -0.96}], "agreement": {"margin": 0.1, "all methods": {"on_each_member's_sign": {"agree": 3, "disagree": 0}, "on_each_pair's_order": {"agree": 3, "disagree": 0}}, "RPBE against r²SCAN": {"on_each_member's_sign": {"agree": 3, "disagree": 0}, "on_each_pair's_order": {"agree": 3, "disagree": 0}, "mean_difference": -0.107, "mean_absolute_difference_as_percent_of_the_mean_size": 14.2, "mean_absolute_difference_in_changes_between_members_as_percent_of_their_mean_size": 18.6}, "PBEsol against r²SCAN": {"on_each_member's_sign": {"agree": 3, "disagree": 0}, "on_each_pair's_order": {"agree": 3, "disagree": 0}, "mean_difference": 0.0633, "mean_absolute_difference_as_percent_of_the_mean_size": 8.4, "mean_absolute_difference_in_changes_between_members_as_percent_of_their_mean_size": 12.9}}}, {"quantity": "shift from the substrate's own line, of a surface atom that the species has changed, in eV", "methods_and_checks": ["Plane-wave PAW DFT in VASP 6.6.1, as the difference of total energies with and without a core hole, corrected on a surface for the hole's periodic images. Each functional takes the same structure, which r²SCAN+rVV10 in our DFT code relaxed, mostly from a learned potential's proposal. Each element's binding energies are tied to one measured line, so the functionals' agreement on their size shows little, and it's their changes between members that test them. The runs have a frozen core, and on our test molecules r²SCAN's 2p shifts of Al, Si, P and S were on average 6 to 7% larger than all-electron PySCF's, by up to 0.6 eV, and some metals' were off by as large a share or more. A small shift whose initial- and final-state parts nearly cancel can be off by a larger one. A member with unlike atoms of an element gives the sort that its note names. Unless the quantity names an element, that atom can be of another element from one member to the next, as the one that binds comes first. Outside metals each face has its own zero, its vacuum level, so a change of binding energy between faces includes that of their potentials, and spectra wouldn't show it as it stands. Members can differ in their site and coverage, and their own records have the known errors."], "members": [{"member": "bare Ru(0001)", "note": "3d5/2 of surface Ru bonded to 9 Ru, and to N of the species; its sort is unchecked against measurements", "r²SCAN": -0.21, "RPBE": -0.2, "PBEsol": -0.18}, {"member": "Ru(0001), with a quarter layer of O in hcp hollows (2×2)", "note": "3d5/2 of surface Ru bonded to 9 Ru, and to N of the species; its sort is unchecked against measurements", "r²SCAN": -0.31, "RPBE": -0.28, "PBEsol": -0.25}], "agreement": {"margin": 0.1, "all methods": {"on_each_member's_sign": {"agree": 2, "disagree": 0}, "on_each_pair's_order": {"agree": 0, "disagree": 0, "too_close_to_tell": 1}}, "RPBE against r²SCAN": {"on_each_member's_sign": {"agree": 2, "disagree": 0}, "on_each_pair's_order": {"agree": 0, "disagree": 0, "too_close_to_tell": 1}, "mean_difference": 0.02, "mean_absolute_difference_as_percent_of_the_mean_size": 7.7, "mean_absolute_difference_in_changes_between_members_as_percent_of_their_mean_size": null}, "PBEsol against r²SCAN": {"on_each_member's_sign": {"agree": 2, "disagree": 0}, "on_each_pair's_order": {"agree": 0, "disagree": 0, "too_close_to_tell": 1}, "mean_difference": 0.045, "mean_absolute_difference_as_percent_of_the_mean_size": 17.3, "mean_absolute_difference_in_changes_between_members_as_percent_of_their_mean_size": null}}}]}